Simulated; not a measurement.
{"formula": "SrBiO2I", "space_group": "Cmcm", "property": "Bader charges", "method": {"name": "r²SCAN, with Bader's analysis of the density", "program": "our DFT code", "known_error": "In our tests on over 100 crystals, our DFT code's and VASP's mean charges of an element differed by 0.01 e in the median, and by about 0.3 e at most, in perchlorates, where our DFT code's match a calculation with all the electrons."}, "notes": ["A Bader charge is not an oxidation state: in a salt it's usually smaller, and in an alloy it also counts how the atoms share the space.", "Our own script averages the atoms' charges, and gives any maximum of the density on a bond between two like atoms of a non-metal or metalloid to those atoms.", "The values leave out spin–orbit coupling.", "The remaining notes are on the crystal's structure and ground state.", "With spin–orbit coupling a gap in r²SCAN is usually too narrow, so it needn't be nearer the real one than the gap without."], "structure": {"cell": {"a": 5.906, "b": 13.7, "c": 5.765}, "sites": [["Sr", "4c", 0, 0.093, 0.25], ["Bi", "4c", 0, 0.427, 0.25], ["O", "8e", 0.27, 0, 0], ["I", "4c", 0, 0.7558, 0.25]], "relaxed_in": "r²SCAN", "starting_structure": "a measured one from the Crystallography Open Database"}, "values": {"mean_charges_e": {"Sr": 1.61, "Bi": 1.79, "O": -1.32, "I": -0.77}, "mean_basin_volumes_Å3": {"Sr": 18.6, "Bi": 21.7, "O": 15.2, "I": 46.1}}, "ground_state": {"method": "r²SCAN", "program": "our DFT code", "energy_above_hull_meV_per_atom": 0, "magnetic_order": "none"}, "notes_on_the_results": {"notes": ["The remaining notes are on the crystal's structure and ground state.", "Without spin–orbit coupling, a wide gap in r²SCAN of an oxide of Bi is typically within about 10% of the measured edge of absorption."]}, "run_times": {"this_property": ["Our DFT code, r²SCAN single point with Bader charges (10 atoms, 160 k-points): 13 s on 4 vCPUs (AMD EPYC)."]}}